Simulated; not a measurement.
{"formula": "NaAgZrTe3", "space_group": "P2_1/m", "property": "effective masses", "method": {"name": "r²SCAN+rVV10 without spin–orbit coupling or phonons, as the bare bands' conductivity masses, averaged over each edge's carriers at 300 K", "program": "The DFT code and BoltzTraP2 26.3.1"}, "notes": ["A carrier's mass is the harmonic mean over directions.", "The distance to the next band is the least at one k-point, among the states within 0.1 eV of the edge.", "Spin–orbit coupling on its heavy atoms can change the masses markedly.", "Coordinates of k are in the reciprocal axes of the conventional cell.", "The remaining notes are on the crystal's structure and ground state.", "The ground state's two gaps alone don't show whether spin–orbit coupling has inverted the bands.", "r²SCAN+rVV10 puts Cu's and Ag's filled d levels too high, so such a compound's gap is typically 0.6 to 1.1 eV too narrow, and can close.", "With spin–orbit coupling a gap in r²SCAN+rVV10 is usually too narrow, unless the bands are inverted, so it needn't be nearer the real one than the gap without."], "caution": "Some of these results are doubtful; see the notes after them.", "values": {"electron_mass_mₑ": 0.51, "electron_masses_by_direction_mₑ": {"along b": 0.3, "along a": 0.44, "normal to the ab plane": 3.7}, "electron_density_of_states_mass_mₑ": 0.7, "effective_density_of_conduction_states_at_300_K_per_cm3": 1.5e+19, "conduction_bottom_at": "zone-boundary point k = (0, 0, 0.5)", "distance_to_the_next_conduction_band_eV": 0.17, "hole_mass_mₑ": 0.5, "hole_masses_by_direction_mₑ": {"along b": 0.2, "at 16° from [101]": 1.3, "at 3° from [10−1]": 4.2}, "hole_density_of_states_mass_mₑ": 0.95, "effective_density_of_valence_states_at_300_K_per_cm3": 2.3e+19, "valence_top_at": "Γ", "distance_to_the_next_valence_band_eV": 0.18}, "structure": {"cell": {"a": 8.224, "b": 4.146, "c": 10.254, "beta": 106.16}, "sites": [["Na", "2e", 0.2415, 0.25, 0.288], ["Ag", "2e", 0.08, 0.25, 0.5945], ["Zr", "2e", 0.6917, 0.25, 0.1762], ["Te", "2e", 0.0764, 0.25, 0.8614], ["Te", "2e", 0.5735, 0.25, 0.868], ["Te", "2e", 0.7126, 0.25, 0.4582]], "relaxed_in": "r²SCAN+rVV10", "starting_structure": "a calculated one, made by putting other elements into a structure from the Materials Project or the Crystallography Open Database and relaxing it with the learned potential PET-OMat"}, "ground_state": {"method": "r²SCAN+rVV10", "program": "dft", "energy_above_hull_meV_per_atom": 0, "magnetic_order": "none"}, "notes_on_the_results": {"notes": ["The gap of these bands, 0.21 eV, is well under HSE06's with spin–orbit coupling, 0.36, so a light band's mass is probably too light."], "on_the_method": {"known_error": "These bands' gap is far from HSE06's, which our tests don't cover, and a light band's mass can then be off by a factor of two or more."}}, "run_times": {"this_property": ["r²SCAN+rVV10 single point with band energies, 6 runs (12 atoms, 72 k-points): from 18 s (bands at 50 k-points) to 43 s (bands at 252 k-points) on 16 vCPUs (Intel Xeon), summing to 3.1 min.", "BoltzTraP2, band interpolation and Boltzmann transport (12 atoms, 6 bands, 684 irreducible k-points): 22 s on 4 vCPUs (Intel Xeon).", "Together these used 51 vCPU-minutes."]}}